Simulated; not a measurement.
{"formula": "C32H16I2N8Sn", "space_group": "P-1", "property": "band gap", "method": {"name": "HSE06, without phonons or spin–orbit coupling, but for the values that name the coupling", "program": "dft", "known_error": ""}, "notes": ["The change that spin–orbit coupling makes to the gap is from HSE06 made self-consistent with it.", "Coordinates of k are in the reciprocal axes of the conventional cell."], "values": {"band_gap_eV": 1.4, "gap_type": "indirect, but nearly direct", "valence_top_at": "zone-boundary point k = (0.5, 0.5, 0.5)", "conduction_bottom_at": "Γ", "least_direct_gap_eV": 1.42, "least_direct_gap_at": "Γ", "band_gap_with_spin_orbit_eV": 1.4, "least_direct_gap_with_spin_orbit_eV": 1.42}, "structure": {"cell": {"a": 7.532, "b": 8.403, "c": 11.694, "alpha": 73.26, "beta": 75.07, "gamma": 85.9}, "sites": [["Sn", "1a", 0, 0, 0], ["C", "2i", -0.003, 0.2291, 0.16], ["C", "2i", 0.0253, 0.6645, 0.6494], ["C", "2i", 0.0645, 0.7703, 0.7118], ["C", "2i", 0.1011, 0.7036, 0.5229], ["C", "2i", 0.18, 0.9102, 0.649], ["C", "2i", 0.1902, 0.9951, 0.7389], ["C", "2i", 0.1941, 0.325, 0.9597], ["C", "2i", 0.2153, 0.8426, 0.4605], ["C", "2i", 0.257, 0.9469, 0.5229], ["C", "2i", 0.2718, 0.2294, 0.7898], ["C", "2i", 0.3239, 0.4427, 0.8651], ["C", "2i", 0.3705, 0.3837, 0.7597], ["C", "2i", 0.4047, 0.5859, 0.8656], ["C", "2i", 0.4246, 0.3888, 0.3461], ["C", "2i", 0.4973, 0.4664, 0.6539], ["C", "2i", 0.4697, 0.3303, 0.2414], ["N", "2i", 0.0874, 0.9039, 0.8507], ["N", "2i", 0.1175, 0.3344, 0.0731], ["N", "2i", 0.1708, 0.2016, 0.9092], ["N", "2i", 0.2777, 0.1376, 0.7135], ["H", "2i", 0.0621, 0.4436, 0.3014], ["H", "2i", 0.0726, 0.626, 0.4698], ["H", "2i", 0.2717, 0.8679, 0.3619], ["H", "2i", 0.3471, 0.053, 0.4754], ["H", "2i", 0.325, 0.322, 0.4281], ["H", "2i", 0.3715, 0.6301, 0.9471], ["H", "2i", 0.4036, 0.2188, 0.2428], ["H", "2i", 0.4638, 0.5837, 0.4245], ["I", "2i", 0.275, 0.8301, 0.1163]], "relaxed_in": "r²SCAN+rVV10", "starting_structure": "a measured one from the Crystallography Open Database"}, "ground_state": {"method": "r²SCAN+rVV10", "program": "dft", "energy_above_hull_meV_per_atom": 216, "band_gap_eV": 1.17, "band_gap_with_spin_orbit_eV": 1.17, "magnetic_order": "none"}, "run_times": {"this_property": ["HSE06 single point with band energies, 2 runs (59 atoms): 17 s (8 k-points, bands at 1 k-point) and 64 s (18 k-points, bands at 8 k-points) on 32 vCPUs.", "HSE06+SOC single point with band energies (59 atoms, 8 k-points, bands at 1 k-point): 83 s on 32 vCPUs (AMD EPYC).", "Together these used 87 vCPU-minutes."]}}